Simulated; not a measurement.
{"material": "amorphous SiO₂/largely crystalline HfO₂ with an oxide layer of 50% Sr and 50% Ta", "family": "dipole layers between amorphous silica and largely crystalline hafnia", "design": {"dopant": "Ta", "codopant": "Sr", "share": 50}, "added_cations_1e14_per_cm2": {"Sr": 3.63, "Ta": 3.63}, "method": "Learned potentials made this structure. NEP89 quenched the two films, and PET-MAD relaxed them, and then, with every mass set to 25 u, melted the middle of the stack at 5000 K, held it at 3200 K for 4.5 ps, cooled it to 1400 K in 9 ps and then to 100 K, and relaxed it. r²SCAN at 500 eV (PAW, Γ point, dipole correction) then relaxed it for up to 12 steps, towards 0.12 eV/Å. Atoms tagged 0 stayed where the potentials put them, and those tagged 2 moved as one body. The undoped stacks' and crystalline oxides' values were calculated beforehand in the DFT code, with the same PAW files. A threshold shift is the vacuum step of a blank, which is the same stack with a layer of HfO₂, less this stack's.", "check_against_measurements": "This method missed its check: for six elements, differences between mean shifts were 0.32 V off, where 0.25 was allowed and predicting no change gives 0.44. That supports a large change's direction, and not its size. The other quantities are unchecked. Measured with Sr alone, in other stacks: the most negative of five caps of unknown dose (Kirsch et al., Applied Physics Letters, 2008), whose shifts were 0.25 to 0.6 V in size (Sivasubramani et al., VLSI Symposium 2007).", "limits": "There is no silicon channel, gate metal or fixed charge, and the layer was put at the interface by hand. The potentials have no explicit long-range electrostatics. PET-MAD's energies favour large dipoles more than r²SCAN's do, so it probably exaggerates differences between layers. The slab's free faces can set its gap. The melt's height is fixed by an assumed volume for each oxide, which the added thickness mostly repeats.", "note": "This is one small glass. Its step scatters from glass to glass by 0.6 to 1.2 V, depending on the layer, so only the mean of many is a prediction. A state's shares are as the DFT code divides it among the atoms, and another division would give other shares.", "zero_of_the_shifts": "The blank only adds HfO₂ to HfO₂, which should shift nothing, yet its vacuum step lies 0.26 ± 0.05 V from that of the stack with no layer, for an unknown cause. So the zero of these shifts is unsure by about that much, and those from the blank were mostly more negative than the measured ones.", "threshold_shift_of_all_cells_V": {"mean": -0.627, "standard_error": 0.074, "cells": 128, "mean_from_the_stack_with_no_layer": -0.362}, "r2SCAN": {"vacuum_step_hafnia_less_silica_eV": -2.026, "slab_gap_eV": 3.186, "highest_filled_state_shares": {"O": 0.94, "Si": 0.04, "Hf": 0.0, "Sr": 0.02, "Ta": 0.0}, "lowest_empty_state_shares": {"O": 0.35, "Si": 0.01, "Hf": 0.1, "Sr": 0.01, "Ta": 0.53}, "threshold_shift_V": 0.657, "largest_force_left_eV_per_angstrom": 0.091, "dopants": {"Sr": {"effective_coordination_number": 4.89, "oxygen_bond_angstrom": 2.549, "share_of_its_oxygens_on_Si": 0.37, "share_of_its_oxygens_on_Hf": 0.42}, "Ta": {"effective_coordination_number": 5.35, "oxygen_bond_angstrom": 1.955, "share_of_its_oxygens_on_Si": 0.53, "share_of_its_oxygens_on_Hf": 0.32}}, "Si_O_Si_bridges": 40, "oxygens_on_one_Si": 16, "O_O_bonds": 0}, "structure_from_the_learned_potentials": {"cell_angstrom": [10.5, 10.5, 30.0], "elements": "O O Si O O O O Si Si O O Si O O O Si O O Si Si Si O O Si O O O Si O O Si Si O O O O O Si Si O O O Si Si O O Si O O Si O O O O O O O O O Si O Si Si O O O O Si Si O O Si Hf O O O Hf Hf O O O Hf O Hf O Hf Hf O O Hf Hf O O O O Hf O O O O Hf Hf O Hf Hf O O O O O O O O O Hf Hf Hf Hf O O O O O Hf O O Hf O O O O Hf O O O Hf Hf O O O Hf O O O O O Sr O Sr O O O Ta O O Sr O O O O O Sr Ta Ta O Ta", "tags": "1000101110101100011011011111001100111011010100010001010111100101000010001122121211112122222221222112121221121122111212221221111111121222112212211111111111111111111111", "positions_angstrom": [[10.013, 4.74, 12.216], [0.514, 7.755, 8.274], [7.578, 5.099, 6.312], [5.448, 2.96, 7.667], [2.931, 2.779, 14.514], [6.96, 9.418, 6.095], [3.008, 7.563, 13.917], [8.934, 5.342, 11.15], [3.359, 0.144, 9.767], [1.35, 4.02, 5.728], [7.087, 7.167, 15.018], [0.034, 3.964, 6.712], [0.879, 1.519, 12.957], [6.36, 1.827, 10.515], [3.249, 5.728, 5.958], [6.077, 6.374, 8.566], [7.47, 6.648, 5.739], [9.824, 6.088, 10.002], [0.749, 5.332, 13.034], [3.808, 7.034, 6.722], [7.476, 2.673, 11.392], [7.971, 4.095, 10.724], [5.039, 7.69, 5.894], [0.219, 1.088, 17.201], [0.973, 4.396, 14.315], [6.248, 9.254, 17.554], [8.846, 1.772, 11.347], [6.545, 8.565, 14.376], [6.71, 7.757, 7.999], [0.316, 5.029, 7.904], [9.098, 0.444, 10.451], [1.155, 0.173, 12.054], [4.504, 6.445, 8.096], [2.979, 3.756, 7.799], [7.86, 4.281, 15.043], [2.491, 0.409, 11.155], [8.022, 6.388, 11.995], [4.164, 3.02, 8.624], [1.715, 7.981, 13.051], [5.037, 8.852, 15.047], [4.05, 3.232, 5.476], [2.028, 6.045, 9.595], [5.555, 2.891, 6.06], [3.835, 7.697, 15.284], [9.461, 0.794, 8.906], [3.743, 1.508, 9.032], [9.966, 0.881, 7.377], [7.699, 10.078, 10.575], [0.534, 10.145, 7.064], [2.902, 4.169, 6.208], [2.411, 9.718, 8.804], [6.376, 6.371, 10.11], [6.595, 4.036, 5.548], [6.752, 2.78, 12.801], [0.008, 2.388, 7.1], [9.757, 2.673, 15.252], [4.854, 10.078, 10.254], [4.244, 6.412, 11.373], [2.04, 7.755, 11.488], [0.559, 6.25, 8.915], [9.084, 4.483, 6.147], [6.321, 0.287, 9.994], [1.488, 8.949, 7.718], [4.353, 3.793, 10.011], [8.576, 0.774, 6.567], [6.12, 1.372, 5.885], [6.996, 5.216, 7.848], [7.029, 0.372, 6.821], [2.688, 6.317, 11.035], [2.605, 8.134, 6.832], [6.599, 0.377, 8.446], [6.583, 7.89, 6.375], [1.663, 9.063, 19.079], [2.896, 9.135, 20.864], [6.594, 5.594, 24.516], [1.675, 0.346, 22.71], [4.06, 3.708, 20.086], [2.786, 9.093, 22.992], [5.354, 1.542, 19.428], [9.452, 3.845, 22.512], [5.984, 4.029, 19.683], [9.751, 7.334, 20.285], [10.398, 10.246, 11.135], [9.788, 3.81, 20.481], [4.152, 2.096, 24.481], [4.495, 9.843, 16.992], [0.2, 0.343, 24.098], [4.205, 0.347, 22.516], [9.4, 2.096, 24.472], [2.789, 2.096, 23.001], [8.036, 5.594, 22.989], [9.399, 5.599, 24.468], [6.596, 9.089, 24.517], [3.129, 2.093, 20.865], [1.343, 2.094, 24.524], [5.451, 0.341, 24.101], [4.202, 3.843, 22.517], [8.336, 9.0, 20.915], [3.331, 10.338, 18.562], [6.921, 3.842, 22.71], [4.141, 7.429, 20.401], [5.449, 7.341, 24.095], [4.744, 1.091, 16.2], [5.45, 3.842, 24.102], [8.038, 2.093, 22.994], [0.302, 5.521, 20.147], [0.283, 2.135, 20.544], [1.672, 3.844, 22.711], [8.245, 2.169, 20.848], [5.41, 9.281, 20.5], [9.45, 7.343, 22.505], [6.922, 0.343, 22.707], [9.996, 0.04, 16.261], [5.782, 5.399, 13.345], [3.738, 2.734, 16.359], [0.197, 3.844, 24.1], [7.188, 2.187, 19.039], [2.786, 5.596, 22.995], [1.342, 5.597, 24.518], [9.454, 0.348, 22.51], [6.127, 8.314, 12.795], [4.2, 7.342, 22.511], [6.595, 2.09, 24.521], [4.11, 0.357, 20.4], [5.2, 3.791, 15.617], [1.582, 1.731, 16.341], [9.73, 0.444, 20.388], [5.823, 7.015, 19.479], [3.361, 3.659, 18.18], [3.378, 5.507, 20.714], [0.314, 7.747, 18.462], [0.197, 7.344, 24.092], [7.356, 2.461, 17.11], [1.669, 7.344, 22.7], [4.152, 9.092, 24.467], [8.036, 9.093, 22.987], [7.175, 5.6, 19.129], [8.296, 5.658, 20.86], [6.92, 7.343, 22.699], [1.344, 9.091, 24.517], [7.01, 8.964, 19.376], [9.401, 9.095, 24.462], [4.15, 5.597, 24.472], [8.285, 7.415, 18.819], [0.555, 6.904, 13.478], [7.547, 9.722, 14.698], [9.048, 8.353, 16.418], [3.018, 8.551, 16.388], [1.586, 5.683, 18.04], [2.976, 7.51, 18.854], [4.513, 6.34, 15.761], [1.334, 9.532, 13.21], [1.001, 2.503, 14.56], [0.586, 0.285, 18.606], [2.113, 5.196, 12.12], [4.369, 3.492, 12.301], [8.091, 0.289, 19.076], [0.312, 9.148, 20.6], [7.115, 5.348, 17.137], [10.03, 2.468, 17.724], [8.509, 3.971, 18.859], [7.338, 1.608, 14.822], [8.877, 3.833, 16.731], [6.31, 5.319, 15.339], [9.994, 5.267, 16.835], [6.11, 6.632, 11.965]]}, "structure_after_r2SCAN": {"cell_angstrom": [10.5, 10.5, 30.0], "elements": "O O Si O O O O Si Si O O Si O O O Si O O Si Si Si O O Si O O O Si O O Si Si O O O O O Si Si O O O Si Si O O Si O O Si O O O O O O O O O Si O Si Si O O O O Si Si O O Si Hf O O O Hf Hf O O O Hf O Hf O Hf Hf O O Hf Hf O O O O Hf O O O O Hf Hf O Hf Hf O O O O O O O O O Hf Hf Hf Hf O O O O O Hf O O Hf O O O O Hf O O O Hf Hf O O O Hf O O O O O Sr O Sr O O O Ta O O Sr O O O O O Sr Ta Ta O Ta", "tags": "1000101110101100011011011111001100111011010100010001010111100101000010001122121211112122222221222112121221121122111212221221111111121222112212211111111111111111111111", "positions_angstrom": [[10.021, 4.792, 12.286], [0.514, 7.755, 8.274], [7.578, 5.099, 6.312], [5.448, 2.96, 7.667], [3.067, 2.876, 14.511], [6.96, 9.418, 6.095], [3.102, 7.651, 13.923], [8.963, 5.367, 11.182], [3.37, 0.142, 9.762], [1.35, 4.02, 5.728], [7.199, 7.303, 14.972], [0.034, 3.964, 6.712], [0.978, 1.574, 12.964], [6.383, 1.843, 10.522], [3.249, 5.728, 5.958], [6.077, 6.374, 8.566], [7.47, 6.648, 5.739], [9.859, 6.085, 10.025], [0.801, 5.392, 13.03], [3.808, 7.034, 6.722], [7.497, 2.695, 11.396], [7.996, 4.127, 10.754], [5.039, 7.69, 5.894], [0.339, 1.239, 17.172], [1.12, 4.491, 14.317], [6.433, 9.478, 17.527], [8.868, 1.801, 11.342], [6.653, 8.687, 14.302], [6.71, 7.757, 7.999], [0.316, 5.029, 7.904], [9.115, 0.463, 10.457], [1.191, 0.216, 12.06], [4.504, 6.445, 8.096], [2.979, 3.756, 7.799], [7.985, 4.415, 15.004], [2.516, 0.42, 11.15], [8.064, 6.459, 11.98], [4.164, 3.02, 8.624], [1.812, 8.034, 13.036], [5.162, 8.992, 15.011], [4.05, 3.232, 5.476], [2.047, 6.084, 9.569], [5.555, 2.891, 6.06], [3.951, 7.847, 15.27], [9.461, 0.794, 8.906], [3.743, 1.508, 9.032], [9.966, 0.881, 7.377], [7.715, 10.1, 10.587], [0.534, 10.145, 7.064], [2.902, 4.169, 6.208], [2.411, 9.718, 8.804], [6.398, 6.366, 10.105], [6.595, 4.036, 5.548], [6.782, 2.817, 12.808], [0.008, 2.388, 7.1], [9.89, 2.806, 15.235], [4.869, 10.083, 10.248], [4.281, 6.4, 11.377], [2.135, 7.801, 11.474], [0.559, 6.25, 8.915], [9.084, 4.483, 6.147], [6.336, 0.304, 9.996], [1.488, 8.949, 7.718], [4.363, 3.804, 10.0], [8.576, 0.774, 6.567], [6.12, 1.372, 5.885], [6.996, 5.216, 7.848], [7.029, 0.372, 6.821], [2.732, 6.346, 10.998], [2.605, 8.134, 6.832], [6.599, 0.377, 8.446], [6.583, 7.89, 6.375], [1.889, 9.281, 19.061], [3.132, 9.357, 20.836], [6.862, 5.822, 24.489], [1.943, 0.574, 22.683], [4.299, 3.912, 20.055], [3.054, 9.321, 22.965], [5.567, 1.817, 19.444], [9.72, 4.072, 22.484], [6.214, 4.28, 19.644], [9.985, 7.554, 20.245], [10.415, 10.289, 11.166], [10.021, 4.033, 20.449], [4.42, 2.324, 24.453], [4.666, 9.99, 16.953], [0.468, 0.57, 24.07], [4.473, 0.574, 22.489], [9.668, 2.323, 24.444], [3.057, 2.323, 22.974], [8.304, 5.821, 22.961], [9.667, 5.826, 24.44], [6.864, 9.317, 24.489], [3.363, 2.312, 20.854], [1.611, 2.322, 24.497], [5.719, 0.568, 24.074], [4.47, 4.071, 22.49], [8.569, 9.212, 20.877], [3.546, 10.571, 18.525], [7.189, 4.069, 22.682], [4.389, 7.652, 20.374], [5.717, 7.569, 24.067], [4.897, 1.239, 16.171], [5.718, 4.07, 24.075], [8.306, 2.321, 22.967], [0.539, 5.733, 20.109], [0.515, 2.359, 20.486], [1.94, 4.072, 22.684], [8.493, 2.4, 20.825], [5.647, 9.519, 20.456], [9.718, 7.57, 22.478], [7.19, 0.57, 22.68], [10.126, 0.186, 16.231], [5.868, 5.487, 13.362], [3.866, 2.864, 16.363], [0.465, 4.071, 24.072], [7.41, 2.423, 19.021], [3.054, 5.823, 22.967], [1.61, 5.824, 24.491], [9.722, 0.575, 22.482], [6.184, 8.401, 12.746], [4.468, 7.569, 22.483], [6.863, 2.318, 24.493], [4.34, 0.581, 20.365], [5.307, 3.965, 15.675], [1.7, 1.884, 16.345], [9.952, 0.67, 20.352], [6.08, 7.244, 19.476], [3.534, 3.839, 18.178], [3.636, 5.726, 20.682], [0.563, 7.942, 18.449], [0.465, 7.571, 24.064], [7.495, 2.679, 17.097], [1.937, 7.572, 22.672], [4.42, 9.319, 24.439], [8.304, 9.32, 22.959], [7.414, 5.826, 19.084], [8.54, 5.891, 20.822], [7.188, 7.571, 22.672], [1.612, 9.318, 24.489], [7.242, 9.18, 19.33], [9.669, 9.322, 24.435], [4.418, 5.824, 24.445], [8.526, 7.64, 18.758], [0.643, 6.968, 13.47], [7.681, 9.834, 14.581], [9.225, 8.481, 16.291], [3.138, 8.724, 16.361], [1.844, 5.908, 17.991], [3.238, 7.747, 18.822], [4.65, 6.51, 15.778], [1.385, 9.571, 13.209], [1.135, 2.598, 14.544], [0.762, 0.464, 18.568], [2.117, 5.238, 12.064], [4.418, 3.574, 12.295], [8.293, 0.515, 19.065], [0.547, 9.362, 20.582], [7.324, 5.55, 17.093], [10.108, 2.587, 17.709], [8.727, 4.194, 18.827], [7.493, 1.721, 14.827], [9.039, 4.01, 16.687], [6.437, 5.456, 15.325], [10.221, 5.393, 16.78], [6.156, 6.698, 11.95]]}, "run_times": ["melt and quench of 2 cells with the learned potential PET-MAD, 64 runs (166 atoms): 3,141 to 6,192 s each on 4 vCPUs (AMD EPYC).", "r²SCAN relaxation, 128 runs (166 atoms): 117 to 1,399 s each on 16 vCPUs (AMD EPYC, Intel Xeon).", "HSE06 single point, 4 runs (166 atoms): 472 to 750 s each on 16 vCPUs (AMD EPYC, Intel Xeon)."]}